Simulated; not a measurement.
{"formula": "PbFeO(BO3)", "space_group": "Pnma", "property": "the elastic constants, and the bulk, shear and Young's moduli", "method": {"name": "small strains, starting from the crystal as relaxed in RPBE", "program": "our DFT code", "run_in": "RPBE", "as_run": ["Our DFT code strained the relaxed crystal, in RPBE."], "by_quantity": ["bulk modulus: RPBE, Hill's mean"], "in_general": "The cell is strained slightly along each independent direction, its atoms are relaxed, and the elastic constants are read from the stresses, in the ground state's own method and magnetic order. The moduli are Hill's means for a dense polycrystal at 0 K. They say how a perfect crystal gives at first, and nothing of when it yields or breaks. Our DFT code, VASP or ABINIT gives the forces and stresses, and our own scripts fit the constants to them. Outside our DFT code they also relax the atoms, and they correct VASP's stress for its cutoff."}, "notes": ["Our DFT code strained the relaxed crystal, in RPBE."], "caution": "Some of these results are doubtful; see the notes after them.", "values": {"bulk_modulus_in_GPa": 43, "shear_modulus_in_GPa": 24, "Young's_modulus_in_GPa": 61}, "structure": {"cell": {"a": 7.65, "b": 6.094, "c": 8.441}, "sites": [["Pb", "4c", 0.104, 0.25, 0.3528], ["Fe", "4a", 0, 0, 0], ["B", "4c", 0.2737, 0.25, 0.7602], ["O", "4c", 0.1744, 0.25, 0.8976], ["O", "4c", 0.4148, 0.25, 0.3836], ["O", "8d", 0.1744, 0.5521, 0.1895]], "relaxed_in": "RPBE", "starting_structure": "a measured one from the Crystallography Open Database"}, "notes_on_the_results": {"notes": ["Elastic constants in GPa (atoms relaxed under strains of about 1%, x along a and y in the plane of a and b): C₁₁ = 33.6, C₁₂ = 26.7, C₁₃ = 39.9, C₂₂ = 145, C₂₃ = 49.9, C₃₃ = 75.1, C₄₄ = 46.2, C₅₅ = 39.4, C₆₆ = 31.9.", "A polycrystal, by Hill's mean: bulk modulus 42.7 GPa, shear modulus 24.2 GPa, Young's modulus 61.1 GPa, Poisson's ratio 0.26. The crystal is so anisotropic that the mean is only a rough guide, since Reuss's and Voigt's bounds put the bulk modulus between 31.2 and 54.1 GPa and the shear modulus between 15.8 and 32.6 GPa."]}, "run_times": {"this_calculation": ["Our DFT code, RPBE relaxation in a fixed cell for the elastic constants, 7 runs (28 atoms, 144 k-points, spin-polarised): from 31 s (1 step) to 2.7 min (5 steps) on 16 vCPUs, summing to 9.8 min.", "Our DFT code, RPBE single point for the elastic constants (28 atoms, 144 k-points, spin-polarised): 18 s on 16 vCPUs (AMD EPYC).", "Together these used 2.7 vCPU-hours."]}}